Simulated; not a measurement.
{"series": "β-Hydride elimination from NEt2 in Zr(NEt2)Z3, in the gas", "what_changes": "the ligand Z, which stays", "about": "These values are gathered from the members' own records, and the series may have further members that aren't given here. A pair of members is compared in the methods that have both. The methods disagree on it if two put it in opposite orders, each by more than any stated margin, and it's otherwise too close to tell if one is within that margin. Signs are counted likewise. A percentage is null where the mean size is within the margin. Agreement between methods doesn't show that they're right.", "quantities": [{"quantity": "the reaction's enthalpy at 298 K, in kJ/mol", "methods_and_checks": ["Single points, in Gaussian bases, on PBE0-D3(BJ) structures, with shared vibrational and spin–orbit terms. CCSD(T) is in a triple-zeta basis, with MP2's correction to quadruple zeta. A member may never have been made. The check that follows covers only the members that are marked as within it. On 16 measured enthalpies of reductive elimination (of H2, CH4, SiH4 or a halogen, mostly from groups 13 and 14), ωB97M-V is off by a mean of 11 kJ/mol (3.7%), and passes the marks that were set beforehand."], "members": [{"member": "ZrCl3(NEt2) (Z = Cl)", "ωB97M-V": 212.5, "PBE0-D3(BJ)": 225.4, "r²SCAN-D4": 219.8, "ωB97M(2)": 221.8, "CCSD(T)": 219.9}, {"member": "Zr(NMe2)3(NEt2) (Z = NMe2, dimethylamido)", "ωB97M-V": 169.5, "PBE0-D3(BJ)": 179.2, "r²SCAN-D4": 172.1, "ωB97M(2)": 172.4, "CCSD(T)": 173.1}, {"member": "Zr(NEt2)4 (Z = NEt2, diethylamido)", "ωB97M-V": 160.9, "PBE0-D3(BJ)": 170.3, "r²SCAN-D4": 162.9, "ωB97M(2)": 163.1}, {"member": "Zr(NEt2)(OMe)3 (Z = OMe, methoxo)", "ωB97M-V": 166.0, "PBE0-D3(BJ)": 176.5, "r²SCAN-D4": 172.1, "ωB97M(2)": 169.7, "CCSD(T)": 171.4}], "agreement": {"margin": 4.0, "all methods": {"on_each_member's_sign": {"agree": 4, "disagree": 0}, "on_each_pair's_order": {"agree": 5, "disagree": 0, "too_close_to_tell": 1}}, "PBE0-D3(BJ) against ωB97M-V": {"on_each_member's_sign": {"agree": 4, "disagree": 0}, "on_each_pair's_order": {"agree": 5, "disagree": 0, "too_close_to_tell": 1}, "mean_difference": 10.6, "mean_absolute_difference_as_percent_of_the_mean_size": 6.0, "mean_absolute_difference_in_changes_between_members_as_percent_of_their_mean_size": 7.1}, "r²SCAN-D4 against ωB97M-V": {"on_each_member's_sign": {"agree": 4, "disagree": 0}, "on_each_pair's_order": {"agree": 5, "disagree": 0, "too_close_to_tell": 1}, "mean_difference": 4.5, "mean_absolute_difference_as_percent_of_the_mean_size": 2.5, "mean_absolute_difference_in_changes_between_members_as_percent_of_their_mean_size": 12.3}, "ωB97M(2) against ωB97M-V": {"on_each_member's_sign": {"agree": 4, "disagree": 0}, "on_each_pair's_order": {"agree": 5, "disagree": 0, "too_close_to_tell": 1}, "mean_difference": 4.52, "mean_absolute_difference_as_percent_of_the_mean_size": 2.6, "mean_absolute_difference_in_changes_between_members_as_percent_of_their_mean_size": 14.0}, "CCSD(T) against ωB97M-V": {"on_each_member's_sign": {"agree": 3, "disagree": 0}, "on_each_pair's_order": {"agree": 2, "disagree": 0, "too_close_to_tell": 1}, "mean_difference": 5.47, "mean_absolute_difference_as_percent_of_the_mean_size": 3.0, "mean_absolute_difference_in_changes_between_members_as_percent_of_their_mean_size": 8.2}}}, {"quantity": "the saddle point's enthalpy over the separate reactants at 298 K, in kJ/mol", "methods_and_checks": ["Single points, in Gaussian bases, on PBE0-D3(BJ) structures, with shared vibrational and spin–orbit terms. CCSD(T) is in a triple-zeta basis, with MP2's correction to quadruple zeta. A member may never have been made. The check that follows covers only the members that are marked as within it. A check on 9 measured activation energies (of β-hydride elimination from alkyls of B, Al and Ga, and of the decay of SiH4, Si2H6 and GeH4) missed its marks, as only 5 gave a saddle in PBE0. With ωB97M-V added for such saddles, 9 of the same cases give one, and ωB97M-V is off by a mean of 10 kJ/mol (6.3%), and most on Si2H6, whose saddle lies under its products. Its changes between like molecules are 83% off, and too few are clear for a verdict."], "members": [{"member": "ZrCl3(NEt2) (Z = Cl)", "note": "In enthalpy the saddle lies below the separate products, so parting those takes more than this barrier.", "ωB97M-V": 165.5, "PBE0-D3(BJ)": 169.4, "r²SCAN-D4": 161.4, "ωB97M(2)": 171.9, "CCSD(T)": 170.3}, {"member": "Zr(NMe2)3(NEt2) (Z = NMe2, dimethylamido)", "note": "In enthalpy the saddle lies below the separate products, so parting those takes more than this barrier.", "ωB97M-V": 147.8, "PBE0-D3(BJ)": 158.1, "r²SCAN-D4": 151.2, "ωB97M(2)": 152.5, "CCSD(T)": 152.6}, {"member": "Zr(NEt2)4 (Z = NEt2, diethylamido)", "note": "In enthalpy the saddle lies below the separate products, so parting those takes more than this barrier.", "ωB97M-V": 157.5, "PBE0-D3(BJ)": 165.3, "r²SCAN-D4": 155.2, "ωB97M(2)": 161.4}, {"member": "Zr(NEt2)(OMe)3 (Z = OMe, methoxo)", "note": "In enthalpy the saddle lies below the separate products, so parting those takes more than this barrier.", "ωB97M-V": 151.0, "PBE0-D3(BJ)": 158.3, "r²SCAN-D4": 146.3, "ωB97M(2)": 155.3, "CCSD(T)": 155.4}], "agreement": {"margin": 4.0, "all methods": {"on_each_member's_sign": {"agree": 4, "disagree": 0}, "on_each_pair's_order": {"agree": 4, "disagree": 0, "too_close_to_tell": 2}}, "PBE0-D3(BJ) against ωB97M-V": {"on_each_member's_sign": {"agree": 4, "disagree": 0}, "on_each_pair's_order": {"agree": 5, "disagree": 0, "too_close_to_tell": 1}, "mean_difference": 7.33, "mean_absolute_difference_as_percent_of_the_mean_size": 4.7, "mean_absolute_difference_in_changes_between_members_as_percent_of_their_mean_size": 33.1}, "r²SCAN-D4 against ωB97M-V": {"on_each_member's_sign": {"agree": 4, "disagree": 0}, "on_each_pair's_order": {"agree": 4, "disagree": 0, "too_close_to_tell": 2}, "mean_difference": -1.93, "mean_absolute_difference_as_percent_of_the_mean_size": 2.3, "mean_absolute_difference_in_changes_between_members_as_percent_of_their_mean_size": 43.8}, "ωB97M(2) against ωB97M-V": {"on_each_member's_sign": {"agree": 4, "disagree": 0}, "on_each_pair's_order": {"agree": 5, "disagree": 0, "too_close_to_tell": 1}, "mean_difference": 4.83, "mean_absolute_difference_as_percent_of_the_mean_size": 3.1, "mean_absolute_difference_in_changes_between_members_as_percent_of_their_mean_size": 13.3}, "CCSD(T) against ωB97M-V": {"on_each_member's_sign": {"agree": 3, "disagree": 0}, "on_each_pair's_order": {"agree": 2, "disagree": 0, "too_close_to_tell": 1}, "mean_difference": 4.67, "mean_absolute_difference_as_percent_of_the_mean_size": 3.0, "mean_absolute_difference_in_changes_between_members_as_percent_of_their_mean_size": 2.3}}}]}